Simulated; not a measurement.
{"formula": "K2PaV2O7", "space_group": "C2/m", "property": "magnetic ground state among collinear orders", "method": {"name": "r²SCAN+U (U = 1 eV on V)", "program": "dft", "known_error": "On oxides and halides with a U in our tests, it told rightly whether a magnet has a net moment or is an antiferromagnet in 158 of 184, missed measured ordered moments by 0.3 μB on average, and gave an order to 10 of 11 that really have none."}, "notes": ["The moments are spins alone, and a site's is that within a sphere whose radius is about 0.4 of its atom's shortest bond.", "A label such as O1 counts that element's sites, in the structure's order.", "The values with spin–orbit coupling rest on a further run, with no atom moved and the spins started along c. All the others leave it out.", "Few compounds of Pa have been made, so a missing competing phase is likelier than usual.", "A U can give moments to a compound with one d electron that really has none, as it does the metal SrVO₃, and VO₂, whose ions really pair.", "With a U, an order of the d orbitals can distort a crystal far more than it really does."], "caution": "Some of these results are doubtful; see the notes after them.", "structure": {"cell": {"a": 10.205, "b": 6.085, "c": 6.901, "beta": 107.22}, "sites": [["K", "4i", 0.2884, 0, 0.7265], ["Pa", "2a", 0, 0, 0], ["V", "4i", 0.3704, 0, 0.2587], ["O", "2d", 0, 0.5, 0.5], ["O", "4i", 0.1955, 0, 0.2669], ["O", "8j", 0.0941, 0.2513, 0.8687]], "relaxed_in": "r²SCAN+U (U = 1 eV on V)", "starting_structure": "a calculated one from the Alexandria database"}, "values": {"magnetic_order": "ferromagnetic", "kind_of_order_is_decided_in_this_method": false, "net_moment_μB_per_formula_unit": 3.0, "magnetisation_T": 0.17, "site_moments_μB": {"Pa": 0.11, "V": 1.06, "O1": -0.08}, "with_spin_orbit": {"sizes_of_spin_moments_μB": {"V": 1.06}, "net_spin_moment_μB_per_formula_unit": 2.99}, "without_it_on_the_same_k_points": {"sizes_of_spin_moments_μB": {"V": 1.06}, "net_spin_moment_μB_per_formula_unit": 3.0}, "list_of_orders": [{"order": "parallel spins", "energy_meV_per_magnetic_atom": 0}, {"order": "spins opposed in none of the V–V pairs at 3.59 Å, half at 4.78 Å and all at 5.03 Å", "energy_meV_per_magnetic_atom": 0.1}, {"order": "spins opposed in none of the V–V pairs at 3.59 Å, half at 4.78 Å and none at 5.03 Å", "energy_meV_per_magnetic_atom": 1.2}, {"order": "spins opposed in none of the V–V pairs at 3.59 Å, none at 4.78 Å and all at 5.03 Å", "energy_meV_per_magnetic_atom": 2.0}, {"order": "spins opposed in all of the V–V pairs at 3.59 Å, all at 4.78 Å and all at 5.03 Å (0.5 to 1.2 μB on V)", "energy_meV_per_magnetic_atom": 113}]}, "ground_state": {"method": "r²SCAN+U", "program": "dft", "energy_above_hull_meV_per_atom": 118}, "notes_on_the_results": {"notes": ["By their coarse meshes of k-points, the list's energies can be several meV off.", "The crystal's relaxation moved far from the starting structure.", "The crystal's relaxation began in space group R-3m with 12 atoms in the primitive cell, and didn't keep that symmetry.", "The magnetic order is undecided, since the lowest states are too close to rank with confidence. One of them has opposed spins and no net moment, and the values are for another. The pairs that O bridges at over 140° are V–O–V at 3.59 Å (180°).", "This is the lowest state found from 19 collinear starts. The list's distances and energies, per V, are from rougher runs with fewer k-points, on the structure relaxed from parallel spins. In the rougher runs, an opposed order at +0.1 meV per V has a gap in r²SCAN+U that is 0.33 eV wider than parallel spins'. The list leaves out further states, from +3.6 up.", "The electrons with a U may settle in several states, and this is the lowest that a search found in this cell. The orbitals with a U have less symmetry than the starting structure, and the atoms were free to follow."]}}